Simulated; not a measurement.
{"formula": "Ba3Zn2As4", "space_group": "C2/m", "property": "pair of antisites", "of": {"defect": "As and Zn on each other's sites", "charge": 0}, "method": {"name": "r²SCAN+rVV10 supercell, relaxed in a fixed cell", "program": "dft", "known_error": "It wasn't checked against measurement; in our tests larger cells changed it by up to 0.52 eV, and may change it by more where the two atoms aren't neighbours or leave their sites."}, "notes": ["Two nearby atoms of unlike elements, from among As, Ba and Zn, were exchanged in a supercell of 72 atoms that repeats every 11.5 Å, and all atoms were relaxed in the fixed cell.", "An element's sites are numbered in the order in which the structure lists them."], "caution": "The crystal's structure or ground state is in some doubt; see the notes after the results.", "structure": {"cell": {"a": 16.849, "b": 4.467, "c": 7.201, "beta": 113.36}, "sites": [["Ba", "2a", 0, 0, 0], ["Ba", "4i", 0.1444, 0, 0.5835], ["Zn", "4i", 0.3297, 0, 0.0395], ["As", "4i", 0.2062, 0, 0.1625], ["As", "4i", 0.4887, 0, 0.3198]], "relaxed_in": "r²SCAN+rVV10", "starting_structure": "a measured one from the Crystallography Open Database"}, "values": {"energy_to_exchange_two_nearby_atoms_eV": 2.5}, "ground_state": {"method": "r²SCAN+rVV10", "program": "dft", "energy_above_hull_meV_per_atom": 3, "magnetic_order": "none"}, "notes_on_the_results": {"notes": ["The cheapest pair that stays exchanged is As2–Zn (2.64 Å), whose exchange takes 2.50 eV.", "The mean distance to the atoms that were nearest to each site goes from 2.55 to 2.63 Å with Zn on As2's site (2 As, which end at 2.49 to 2.78 Å) and from 2.60 to 2.70 Å with As on Zn's site (3 As and 1 Zn, which end at 2.53 to 2.78 Å).", "A learned potential (PET-OMat) gave DFT its first guesses, and found no other low minimum by pushing the atoms around this pair, leaving aside any in which it goes back. Also relaxed: Ba1–Zn (3.73 Å), 0.11 eV higher; As1–Zn (2.56 Å), 0.39 eV higher; As1–Zn (2.60 Å) from a pushed guess, 0.69 eV higher; Ba2–Zn (5.69 Å) from its first guess, 0.82 eV higher; Ba2–Zn (5.65 Å) from its first guess, 0.84 eV higher; As1–Zn (2.60 Å) from its first guess, 0.94 eV higher; Ba2–Zn (5.69 Å) from a pushed guess, 0.99 eV higher; Ba2–Zn (5.18 Å) from its first guess, 1.32 eV higher; Ba2–Zn (5.65 Å) from a pushed guess, 1.33 eV higher; Ba2–Zn (5.90 Å), 1.53 eV higher; Ba2–Zn (5.18 Å) from a pushed guess, 1.75 eV higher; As1–Ba1 (3.20 Å), 3.39 eV higher. Part of that comparison is only on the relaxation's coarser k-points. Ba2–Zn (3.41 Å), As2–Ba2 (3.39 Å), Ba2–Zn (3.52 Å), As1–Ba2 (3.57 Å), As2–Ba1 (3.27 Å) and As1–Ba2 (3.32 Å) don't count, since on relaxing one of the two atoms goes back to its own site. But the exchange of Ba2–Zn (3.41 Å) then leaves another defect, with an atom of Zn 2.6 Å from the nearest Zn site. That takes only about 1.5 eV, on the relaxation's k-points and with no further check, so the crystal may disorder more easily than its swap suggests. Further pairs were relaxed only with that potential, which puts As2–Ba2 (3.43 Å), As2–Ba1 (5.32 Å), As1–Ba1 (5.49 Å) and As1–Ba1 (5.95 Å) higher, though it can misrank them, but can't rule out As1–Ba2 (3.88 Å).", "The remaining notes are on the crystal's structure and ground state.", "The ground state's bands, in r²SCAN+rVV10, touch or overlap only slightly, and that functional can close a real gap."]}, "run_times": {"this_property": ["The learned potential PET-OMat, relaxations of a supercell with an antisite pair, 2 runs (72 atoms): 66 s (12 defect positions) and 1.9 min (8 defect positions) on 16 vCPUs (AMD EPYC).", "r²SCAN+rVV10 relaxation in a fixed cell, 21 runs (72 atoms, 8 k-points): from 44 s (4 steps) to 6.4 min (32 steps) on 16 vCPUs (AMD EPYC), summing to 48 min.", "r²SCAN+rVV10 single point, 43 runs: from 10 s (9 atoms, 240 k-points) to 3.5 min (72 atoms, 8 k-points, spin-polarised) on 16 vCPUs (AMD EPYC), summing to 67 min.", "r²SCAN+rVV10 single point (9 atoms, 64 k-points): 10 s on 4 vCPUs (AMD EPYC).", "Together these used 31 vCPU-hours.", "Its runs, timed or not, include those on the perfect crystal."]}}